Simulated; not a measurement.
{"material": "amorphous SiO₂/largely crystalline HfO₂ with an oxide layer of 50% Ge and 50% Y", "family": "dipole layers between amorphous silica and largely crystalline hafnia", "design": {"dopant": "Y", "codopant": "Ge", "share": 50}, "added_cations_1e14_per_cm2": {"Ge": 3.63, "Y": 3.63}, "method": "Learned potentials made this structure. NEP89 quenched the two films, and PET-MAD relaxed them, and then, with every mass set to 25 u, melted the middle of the stack at 5000 K, held it at 3200 K for 4.5 ps, cooled it to 1400 K in 9 ps and then to 100 K, and relaxed it. r²SCAN at 500 eV (PAW, Γ point, dipole correction) then relaxed it for up to 12 steps, towards 0.12 eV/Å. Atoms tagged 0 stayed where the potentials put them, and those tagged 2 moved as one body. The undoped stacks' and crystalline oxides' values were calculated beforehand in the DFT code, with the same PAW files. A threshold shift is the vacuum step of a blank, which is the same stack with a layer of HfO₂, less this stack's.", "check_against_measurements": "This method missed its check: for six elements, differences between mean shifts were 0.32 V off, where 0.25 was allowed and predicting no change gives 0.44. That supports a large change's direction, and not its size. The other quantities are unchecked. No measured shift was compared for Ge. Measured with Y alone, in other stacks: −0.14 V for 0.1 nm of its oxide, and −0.22 V for 0.7 nm (Zheng et al., IEEE Transactions on Electron Devices, 2022).", "limits": "There is no silicon channel, gate metal or fixed charge, and the layer was put at the interface by hand. The potentials have no explicit long-range electrostatics. PET-MAD's energies favour large dipoles more than r²SCAN's do, so it probably exaggerates differences between layers. The slab's free faces can set its gap. The melt's height is fixed by an assumed volume for each oxide, which the added thickness mostly repeats.", "note": "This is one small glass. Its step scatters from glass to glass by 0.6 to 1.2 V, depending on the layer, so only the mean of many is a prediction. A state's shares are as the DFT code divides it among the atoms, and another division would give other shares.", "zero_of_the_shifts": "The blank only adds HfO₂ to HfO₂, which should shift nothing, yet its vacuum step lies 0.26 ± 0.05 V from that of the stack with no layer, for an unknown cause. So the zero of these shifts is unsure by about that much, and those from the blank were mostly more negative than the measured ones. This layer's mean shift is negative from the blank and positive from the stack with no layer, so the calculation doesn't show which way it moves a threshold.", "threshold_shift_of_all_cells_V": {"mean": -0.162, "standard_error": 0.073, "cells": 127, "mean_from_the_stack_with_no_layer": 0.098}, "r2SCAN": {"vacuum_step_hafnia_less_silica_eV": -1.395, "slab_gap_eV": 4.101, "highest_filled_state_shares": {"O": 0.95, "Si": 0.0, "Hf": 0.04, "Ge": 0.0, "Y": 0.01}, "lowest_empty_state_shares": {"O": 0.54, "Si": 0.05, "Hf": 0.23, "Ge": 0.17, "Y": 0.01}, "threshold_shift_V": -0.466, "largest_force_left_eV_per_angstrom": 0.326, "dopants": {"Ge": {"effective_coordination_number": 4.24, "oxygen_bond_angstrom": 1.786, "share_of_its_oxygens_on_Si": 0.56, "share_of_its_oxygens_on_Hf": 0.38}, "Y": {"effective_coordination_number": 5.28, "oxygen_bond_angstrom": 2.258, "share_of_its_oxygens_on_Si": 0.53, "share_of_its_oxygens_on_Hf": 0.47}}, "Si_O_Si_bridges": 40, "oxygens_on_one_Si": 16, "O_O_bonds": 0}, "structure_from_the_learned_potentials": {"cell_angstrom": [10.5, 10.5, 29.0], "elements": "O O O O Si O Si O O O O O Si O O Si Si Si O Si Si O O O Si O Si O O Si O O O Si O O O O O Si Si O O Si O O O O O Si Si O O O O O O Si Si O Si O O O Si Si O O Si O O Si O Hf Hf O O O O O O O O O O O O Hf O O Hf Hf O O O Hf Hf O O Hf O Hf Hf O Hf Hf Hf Hf O O Hf O Hf O O O O O O O O O O Hf O O O O Hf Hf Hf Hf O O O O Hf O Hf O O Hf O O Ge O Ge O Y O O O O O Ge O Y O Ge Y O O O O Y O", "tags": "0100111100100001010001101111000100100000111011001000101111110001101011012121122222111221122212221112111211211122221211112111212221121222222121111111111111111111111111", "positions_angstrom": [[7.958, 3.794, 7.63], [6.908, 2.35, 12.368], [5.118, 6.359, 5.33], [9.864, 5.05, 6.079], [2.989, 9.531, 9.581], [1.011, 2.785, 9.849], [4.353, 3.772, 10.304], [5.082, 10.151, 12.235], [9.252, 0.925, 7.781], [0.346, 1.408, 5.648], [4.439, 4.994, 11.314], [6.62, 9.999, 7.644], [1.799, 3.466, 8.592], [5.679, 4.941, 7.419], [5.818, 0.955, 5.471], [0.182, 7.847, 12.241], [1.825, 1.175, 6.326], [4.385, 10.366, 13.687], [1.164, 7.209, 6.537], [4.845, 2.131, 6.022], [5.746, 4.946, 5.786], [5.908, 3.585, 9.675], [7.863, 0.786, 10.14], [1.703, 10.051, 6.331], [1.025, 1.244, 10.423], [3.946, 8.939, 14.327], [8.491, 6.211, 11.839], [7.31, 5.491, 12.595], [5.318, 7.782, 7.659], [0.31, 5.913, 7.111], [3.46, 8.271, 5.985], [3.219, 1.014, 13.639], [8.858, 8.914, 8.81], [5.643, 9.071, 8.593], [3.505, 8.593, 10.828], [2.117, 8.838, 8.41], [7.311, 4.863, 5.321], [4.976, 3.59, 5.27], [1.847, 2.175, 7.614], [2.095, 8.552, 6.812], [9.428, 7.503, 9.455], [0.121, 7.838, 10.563], [6.073, 8.665, 10.122], [9.296, 1.217, 6.152], [9.768, 5.185, 11.69], [3.287, 3.872, 9.086], [4.357, 10.012, 8.911], [9.771, 6.56, 8.136], [8.264, 6.732, 10.295], [6.4, 3.652, 8.103], [5.002, 7.804, 6.059], [8.697, 2.614, 5.576], [1.282, 6.913, 12.901], [8.28, 0.032, 5.602], [10.308, 0.279, 10.043], [0.818, 3.816, 15.592], [5.542, 7.655, 12.535], [8.986, 0.048, 9.133], [8.114, 1.668, 11.509], [0.477, 9.364, 12.87], [6.719, 10.214, 6.006], [3.318, 1.574, 5.748], [5.481, 2.404, 7.532], [1.176, 1.376, 12.047], [10.095, 2.864, 15.132], [8.514, 4.124, 6.133], [2.324, 0.418, 9.994], [6.064, 8.851, 5.382], [10.142, 3.742, 12.242], [9.139, 7.474, 12.668], [1.253, 4.799, 7.843], [5.055, 8.716, 11.412], [6.25, 2.357, 21.907], [8.944, 9.332, 19.409], [7.715, 2.355, 23.299], [2.98, 0.726, 16.282], [5.311, 9.074, 18.052], [0.997, 5.858, 21.91], [0.998, 9.362, 21.906], [1.0, 2.361, 21.916], [8.973, 9.371, 21.709], [3.762, 7.611, 23.666], [2.374, 8.956, 18.306], [7.891, 3.908, 19.172], [0.146, 7.9, 16.153], [6.568, 4.103, 23.729], [3.725, 9.372, 21.71], [7.064, 2.191, 19.818], [3.558, 3.236, 17.138], [3.76, 4.109, 23.676], [5.138, 7.606, 22.2], [7.72, 5.854, 23.298], [10.279, 10.017, 17.683], [1.323, 7.61, 23.719], [8.976, 2.358, 21.717], [5.132, 0.608, 22.199], [4.229, 5.804, 19.564], [7.776, 7.622, 19.508], [3.809, 2.533, 11.315], [10.382, 0.611, 22.201], [10.488, 0.585, 20.117], [6.56, 7.552, 17.581], [4.067, 9.495, 19.43], [6.573, 7.606, 23.725], [1.156, 7.281, 17.839], [4.07, 2.195, 15.423], [7.72, 9.359, 23.296], [0.743, 2.418, 19.743], [2.73, 0.865, 19.22], [10.366, 7.647, 19.542], [2.47, 5.858, 23.296], [6.247, 9.357, 21.91], [2.468, 2.359, 23.304], [9.007, 4.11, 23.673], [7.899, 0.518, 19.473], [1.316, 0.608, 23.728], [4.301, 5.963, 14.223], [2.406, 3.592, 19.419], [5.911, 3.208, 15.186], [5.066, 3.968, 20.112], [9.007, 0.607, 23.674], [8.023, 5.986, 17.505], [0.817, 2.263, 17.764], [8.992, 5.772, 19.28], [6.564, 0.608, 23.725], [10.268, 4.063, 20.155], [3.758, 0.611, 23.672], [1.319, 4.112, 23.73], [10.385, 7.61, 22.197], [4.061, 2.444, 19.115], [1.656, 0.344, 17.604], [10.384, 4.107, 22.205], [2.524, 6.067, 18.752], [8.974, 5.86, 21.713], [9.012, 7.612, 23.666], [3.727, 5.855, 21.713], [2.469, 9.362, 23.294], [3.725, 2.363, 21.718], [5.132, 4.104, 22.204], [5.445, 5.825, 17.986], [6.249, 5.854, 21.914], [1.722, 4.342, 17.437], [5.139, 0.797, 20.076], [5.929, 2.396, 18.163], [10.102, 0.115, 13.634], [3.351, 3.429, 13.95], [5.044, 7.536, 14.259], [2.059, 6.001, 16.331], [2.103, 5.47, 14.182], [8.678, 0.667, 12.737], [8.704, 2.705, 15.974], [1.275, 3.814, 12.557], [6.179, 7.56, 15.575], [8.096, 8.944, 17.383], [9.471, 9.139, 16.349], [0.27, 1.379, 14.694], [7.341, 1.626, 14.463], [0.09, 5.47, 18.038], [2.565, 2.432, 12.588], [5.561, 4.456, 13.018], [9.356, 2.69, 11.256], [8.958, 10.016, 14.928], [4.716, 7.648, 20.124], [9.47, 3.43, 13.711], [6.931, 4.136, 17.123], [5.406, 0.64, 14.731]]}, "structure_after_r2SCAN": {"cell_angstrom": [10.5, 10.5, 29.0], "elements": "O O O O Si O Si O O O O O Si O O Si Si Si O Si Si O O O Si O Si O O Si O O O Si O O O O O Si Si O O Si O O O O O Si Si O O O O O O Si Si O Si O O O Si Si O O Si O O Si O Hf Hf O O O O O O O O O O O O Hf O O Hf Hf O O O Hf Hf O O Hf O Hf Hf O Hf Hf Hf Hf O O Hf O Hf O O O O O O O O O O Hf O O O O Hf Hf Hf Hf O O O O Hf O Hf O O Hf O O Ge O Ge O Y O O O O O Ge O Y O Ge Y O O O O Y O", "tags": "0100111100100001010001101111000100100000111011001000101111110001101011012121122222111221122212221112111211211122221211112111212221121222222121111111111111111111111111", "positions_angstrom": [[7.958, 3.794, 7.63], [6.994, 2.382, 12.228], [5.118, 6.359, 5.33], [9.864, 5.05, 6.079], [3.008, 9.478, 9.584], [1.074, 2.732, 9.851], [4.339, 3.724, 10.259], [5.097, 10.145, 12.11], [9.252, 0.925, 7.781], [0.346, 1.408, 5.648], [4.38, 4.925, 11.291], [6.62, 9.999, 7.644], [1.799, 3.466, 8.592], [5.679, 4.941, 7.419], [5.818, 0.955, 5.471], [0.36, 7.908, 12.107], [1.825, 1.175, 6.326], [4.506, 10.376, 13.598], [1.164, 7.209, 6.537], [4.845, 2.131, 6.022], [5.746, 4.946, 5.786], [5.913, 3.583, 9.67], [7.848, 0.818, 10.029], [1.703, 10.051, 6.331], [1.035, 1.191, 10.398], [4.104, 8.954, 14.271], [8.657, 6.268, 11.897], [7.488, 5.586, 12.699], [5.318, 7.782, 7.659], [0.31, 5.913, 7.111], [3.46, 8.271, 5.985], [3.285, 0.991, 13.623], [8.858, 8.914, 8.81], [5.643, 9.071, 8.593], [3.564, 8.494, 10.762], [2.117, 8.838, 8.41], [7.311, 4.863, 5.321], [4.976, 3.59, 5.27], [1.847, 2.175, 7.614], [2.095, 8.552, 6.812], [9.456, 7.513, 9.44], [0.208, 7.873, 10.444], [6.142, 8.663, 10.073], [9.296, 1.217, 6.152], [9.915, 5.216, 11.79], [3.296, 3.88, 9.032], [4.357, 10.012, 8.911], [9.771, 6.56, 8.136], [8.359, 6.722, 10.344], [6.4, 3.652, 8.103], [5.002, 7.804, 6.059], [8.697, 2.614, 5.576], [1.513, 6.979, 12.633], [8.28, 0.032, 5.602], [10.306, 0.267, 10.002], [0.918, 3.912, 15.241], [5.634, 7.633, 12.406], [8.974, 0.037, 9.1], [8.183, 1.741, 11.34], [0.693, 9.406, 12.706], [6.719, 10.214, 6.006], [3.318, 1.574, 5.748], [5.481, 2.404, 7.532], [1.103, 1.36, 12.051], [10.284, 2.787, 15.029], [8.514, 4.124, 6.133], [2.328, 0.32, 10.1], [6.064, 8.851, 5.382], [10.242, 3.696, 12.115], [9.343, 7.557, 12.629], [1.253, 4.799, 7.843], [5.102, 8.696, 11.333], [6.254, 2.263, 21.341], [9.014, 9.346, 18.93], [7.719, 2.26, 22.734], [3.499, 1.005, 16.533], [5.39, 9.124, 17.549], [1.001, 5.763, 21.344], [1.001, 9.268, 21.341], [1.004, 2.266, 21.351], [8.977, 9.276, 21.143], [3.765, 7.517, 23.1], [2.494, 8.966, 17.749], [7.849, 3.887, 18.735], [-0.012, 7.624, 15.608], [6.571, 4.009, 23.163], [3.728, 9.277, 21.144], [6.969, 2.142, 19.216], [3.668, 3.59, 16.702], [3.763, 4.015, 23.111], [5.141, 7.511, 21.634], [7.724, 5.76, 22.733], [10.534, 9.617, 17.182], [1.326, 7.516, 23.153], [8.979, 2.264, 21.152], [5.135, 0.513, 21.633], [4.213, 5.685, 19.022], [7.806, 7.629, 19.101], [3.796, 2.422, 11.174], [10.385, 0.516, 21.636], [10.428, 0.486, 19.535], [6.642, 7.559, 17.323], [4.119, 9.404, 18.904], [6.576, 7.511, 23.159], [1.109, 7.395, 17.354], [4.374, 2.332, 15.26], [7.724, 9.265, 22.73], [0.757, 2.318, 19.203], [2.492, 0.883, 18.9], [10.384, 7.6, 19.187], [2.473, 5.763, 22.73], [6.251, 9.262, 21.344], [2.472, 2.264, 22.738], [9.011, 4.015, 23.107], [7.867, 0.48, 18.963], [1.319, 0.513, 23.162], [4.46, 5.953, 14.104], [2.409, 3.569, 18.92], [6.13, 3.287, 14.832], [5.055, 3.802, 19.52], [9.01, 0.513, 23.108], [8.113, 6.017, 17.111], [0.827, 2.203, 17.214], [9.059, 5.738, 18.859], [6.568, 0.513, 23.159], [10.29, 3.984, 19.591], [3.761, 0.516, 23.107], [1.323, 4.017, 23.165], [10.388, 7.516, 21.631], [3.975, 2.324, 18.475], [1.729, 0.332, 17.134], [10.387, 4.013, 21.639], [2.504, 6.146, 18.326], [8.978, 5.766, 21.147], [9.015, 7.517, 23.1], [3.731, 5.761, 21.147], [2.472, 9.268, 22.728], [3.728, 2.268, 21.152], [5.136, 4.01, 21.638], [5.506, 5.829, 17.519], [6.252, 5.759, 21.348], [1.769, 4.489, 17.044], [5.081, 0.743, 19.485], [5.904, 2.328, 17.5], [10.366, 0.26, 13.334], [3.523, 3.435, 13.761], [5.188, 7.528, 14.126], [2.101, 6.155, 15.939], [2.282, 5.5, 13.861], [8.866, 0.733, 12.484], [8.862, 2.676, 15.814], [1.393, 3.768, 12.377], [6.457, 7.569, 15.274], [8.151, 8.992, 16.966], [9.464, 8.972, 15.838], [0.538, 1.301, 14.672], [7.57, 1.588, 14.268], [0.123, 5.543, 17.598], [2.665, 2.41, 12.531], [5.741, 4.484, 12.86], [9.363, 2.824, 11.027], [9.106, 10.111, 14.585], [4.774, 7.546, 19.544], [9.627, 3.142, 13.533], [6.984, 4.244, 16.711], [5.582, 0.681, 14.531]]}, "run_times": ["melt and quench of 2 cells with the learned potential PET-MAD, 64 runs (166 atoms): 2,985 to 5,822 s each on 4 vCPUs (AMD EPYC, Intel Xeon).", "r²SCAN relaxation, 128 runs (166 atoms): 103 to 894 s each on 16 vCPUs (AMD EPYC, Intel Xeon).", "HSE06 single point, 4 runs (166 atoms): 470 to 863 s each on 16 vCPUs (AMD EPYC, Intel Xeon)."]}